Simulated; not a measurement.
{"formula": "Y3Ag4Ga2", "space_group": "C2/m", "property": "plasma frequency and Fermi velocity", "method": {"name": "r²SCAN", "program": "The DFT code and BoltzTraP2 26.3.1", "known_error": "In our tests on 28 metals, its plasma frequencies missed the measured ones by 13% in the median and were mostly too high, most of all in the magnets Fe and FeSn, at 1.7 and 2.6 times the measured."}, "notes": ["BoltzTraP2 interpolated the bands from 2240 irreducible k-points. The sums over the Fermi surface are at 300 K, without spin–orbit coupling. The plasma frequency is Drude's, unscreened. All electrons are taken to have one mean free path λ, which isn't calculated. Correlations that make electrons heavier are left out."], "values": {"plasma_frequency_eV": 3.89, "rms_fermi_velocity_1e5_m_per_s": 4.64, "resistivity_times_mean_free_path_1e-16_ohm_m2": 16.3, "lowest_plasma_frequency_eV": 3.52, "highest_plasma_frequency_eV": 4.19, "resistivity_times_mean_free_path_along_best_axis_1e-16_ohm_m2": 14.6, "resistivity_times_mean_free_path_along_worst_axis_1e-16_ohm_m2": 19.1}, "structure": {"cell": {"a": 10.691, "b": 4.569, "c": 8.72, "beta": 114.84}, "sites": [["Y", "2a", 0, 0, 0], ["Y", "4i", 0.3422, 0, 0.3262], ["Ag", "4i", 0.0762, 0, 0.4028], ["Ag", "4i", 0.2873, 0, 0.9428], ["Ga", "4i", 0.3771, 0, 0.7079]], "relaxed_in": "r²SCAN", "starting_structure": "a calculated one from the Alexandria database"}, "ground_state": {"method": "r²SCAN", "program": "dft", "energy_above_hull_meV_per_atom": 50, "magnetic_order": "none"}, "notes_on_the_results": {"notes": ["The plasma frequency is 4.19 eV along b, 3.92 at 11° from the normal to the ab plane and 3.52 at 11° from a, with a root mean square of 3.89. On their own k-mesh, these sums have 0.58 states per eV and atom at the Fermi level.", "The resistivity times λ is 14.6 × 10⁻¹⁶ Ω m² along b, 15.9 at 5° from the normal to the ab plane and 19.1 at 5° from a, with a harmonic mean of 16.3."]}, "run_times": {"this_property": ["r²SCAN single point with band energies, 8 runs (9 atoms, 240 k-points): from 11 s (bands at 116 k-points) to 30 s (bands at 1,120 k-points) on 16 vCPUs (AMD EPYC), summing to 2.8 min.", "BoltzTraP2, band interpolation and Boltzmann transport, 4 runs (9 atoms, 7 bands): from 5 s (116 irreducible k-points) to 29 s (2,240 irreducible k-points) on 4 vCPUs (AMD EPYC), summing to 47 s.", "Together these used 47 vCPU-minutes."]}}